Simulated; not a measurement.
{"formula": "LiV2(PO4)3", "space_group": "P2_1/c", "property": "relaxed structure and formation energy", "method": {"name": "r²SCAN+U (U = 1 eV on V)", "program": "dft", "known_error": "On oxides and halides with a U in our tests, it missed measured formation enthalpies by 0.03 eV per atom and volumes by 1% on average. Its competing phases and elements may have used any of our builds. Put on one zero, their energies agreed within 0.13 meV per atom in nine of ten, but about one magnetic run in fifty ended in another state."}, "notes": ["A learned potential took the relaxation's first steps, and DFT finished it. No distortion of lower symmetry was looked for, except any that an order of spins or orbitals brings, so the crystal may be unstable against one.", "The hull is built from a list of measured and predicted phases of these elements, in the same method. Most of those were relaxed by a learned potential and then loosely by DFT, which in a few left the potential's cell as it was.", "The energies of the metals with a U, and of O₂, F₂ and Cl₂, each have a shift that is fitted to measured formation enthalpies.", "A label such as V1 counts that element's sites, in the structure's order.", "The formation energy is relative to bcc Li, V's fitted energy, black P (measured enthalpies usually start from red P or else from white P, which lies higher) and O₂'s fitted energy.", "A real form can lie above another if it is made at high pressure or temperature. DFT can also misrank two forms, as r²SCAN puts rutile above anatase, and hcp Co above bcc.", "In our tests on six oxides and oxyhalides of Ti or V with one d electron, the gap in r²SCAN with a U was 0.1 to 0.7 eV too narrow in three, but about 0.8 too wide in the three whose measured gaps are only 0.1 to 0.2 eV.", "r²SCAN+U can choose the wrong magnetic order, or give one to a crystal that really has none.", "A U can give moments to a compound with one d electron that really has none, as it does the metal SrVO₃, and VO₂, whose ions really pair."], "caution": "Some of these results are doubtful; see the notes after them.", "values": {"formation_energy_eV_per_atom": -2.509, "energy_above_hull_meV_per_atom": 7, "band_gap_eV": 1.07, "gap_is_direct": false, "least_direct_gap_eV": 1.1, "density_g_per_cm3": 3.14, "volume_Å3_per_atom": 11.57, "magnetic_order": "ferromagnetic", "kind_of_order_is_decided_in_this_method": true, "net_moment_μB_per_formula_unit": 2.0, "dimensions_of_bonding": 3, "is_polar": false, "nearest_neighbours_Å": {"P–O": 1.51, "V–O": 1.8, "Li–O": 1.92}, "neighbours": {"Li": "5 O (4 at 1.92 to 2.00 and 1 at 2.49 Å) [2 more O at 2.95 to 3.02 Å]", "V1 and V2": "6 O at 1.80 to 1.99 Å [VO₆ octahedron, uneven bonds, angles 82 to 98°]", "P1, P2 and P3": "4 O at 1.51 to 1.57 Å", "O1, O2, O3 and O7": "1 P at 1.53 to 1.55 Å, 1 V at 1.92 to 1.98 Å and 1 Li at 1.92 to 2.00 Å", "O4, O5, O6, O9, O10, O11 and O12": "1 P at 1.51 to 1.57 Å and 1 V at 1.80 to 1.99 Å (P–O–V 135 to 167°)", "O8": "1 P at 1.53 Å, 1 V at 1.97 Å (P–O–V 136°) and 1 Li at 2.49 Å"}, "shortest_distances_of_other_pairs_Å": {"Li–V": 2.89}, "lowest_mixture_of_other_formulas": [{"formula": "VP2O7", "space_group": "P-1", "share_of_atoms": 0.556, "formation_energy_eV_per_atom": -2.462, "structure_is_from": "Alexandria"}, {"formula": "LiVO(PO4)", "space_group": "Pnma", "share_of_atoms": 0.444, "formation_energy_eV_per_atom": -2.584, "structure_is_from": "the Materials Project"}], "energy_above_that_mixture_meV_per_atom": 7}, "measured": ["Measured at an unlisted temperature: a = 8.301 Å, b = 8.518 Å, c = 14.260 Å and β = 125.20° (Yin et al., Journal of the American Chemical Society 125, 10402, 2003; COD 4124524). The relaxed volume is 1.1% larger. In the measured cell, the relaxed fractional coordinates put every atom within 0.07 Å of its measured place.", "Measured: volume 11.44 Å³/atom (diffraction)."], "structure": {"cell": {"a": 8.327, "b": 8.551, "c": 14.331, "beta": 125.25}, "sites": [["Li", "4e", 0.0112, 0.2189, 0.3234], ["V", "4e", 0.1422, 0.5395, 0.3847], ["V", "4e", 0.3723, 0.5326, 0.12], ["P", "4e", 0.0358, 0.1131, 0.642], ["P", "4e", 0.25, 0.6181, 0.6466], ["P", "4e", 0.4601, 0.2473, 0.4915], ["O", "4e", 0.0079, 0.2294, 0.1834], ["O", "4e", 0.0811, 0.5104, 0.2324], ["O", "4e", 0.0935, 0.5754, 0.6681], ["O", "4e", 0.162, 0.5642, 0.9674], ["O", "4e", 0.1756, 0.5771, 0.5253], ["O", "4e", 0.1966, 0.1218, 0.6232], ["O", "4e", 0.2601, 0.1722, 0.933], ["O", "4e", 0.279, 0.7053, 0.1678], ["O", "4e", 0.3753, 0.6285, 0.4349], ["O", "4e", 0.4352, 0.5204, 0.7303], ["O", "4e", 0.4814, 0.189, 0.3985], ["O", "4e", 0.4839, 0.1219, 0.5728]], "relaxed_in": "r²SCAN+U (U = 1 eV on V)", "before_relaxation": {"source": "a measured one from the Crystallography Open Database", "space_group": "P2_1/c", "cell": {"a": 8.301, "b": 8.518, "c": 14.26, "beta": 125.2}, "sites": [["Li", "4e", 0.0052, 0.2133, 0.3225], ["V", "4e", 0.1378, 0.5333, 0.3838], ["V", "4e", 0.3756, 0.5371, 0.1226], ["P", "4e", 0.0356, 0.1125, 0.6425], ["P", "4e", 0.2503, 0.617, 0.6467], ["P", "4e", 0.4589, 0.2481, 0.4915], ["O", "4e", 0.0115, 0.2282, 0.1844], ["O", "4e", 0.0872, 0.5081, 0.2346], ["O", "4e", 0.096, 0.5758, 0.6713], ["O", "4e", 0.1657, 0.5638, 0.9655], ["O", "4e", 0.1729, 0.5781, 0.5257], ["O", "4e", 0.1952, 0.1173, 0.6206], ["O", "4e", 0.2584, 0.1698, 0.9325], ["O", "4e", 0.2802, 0.7045, 0.1677], ["O", "4e", 0.3724, 0.6315, 0.433], ["O", "4e", 0.4386, 0.521, 0.731], ["O", "4e", 0.4781, 0.1858, 0.3979], ["O", "4e", 0.4827, 0.1266, 0.5759]]}}, "notes_on_the_results": {"notes": ["Through its 5 O, Li shares edges with 2 V and 1 P, and corners with 1 V and 3 P. Through its 6 O, V1 shares edges with 2 Li, and corners with 6 P. Through its 6 O, V2 shares corners with 1 Li and 6 P. Through its 4 O, P1 shares corners with 2 Li and 4 V. Through its 4 O, P2 shares an edge with 1 Li, and corners with 4 V. Through its 4 O, P3 shares corners with 1 Li and 4 V.", "Another structure of this formula, one from the Materials Project in space group R-3c, lies 6 meV per atom below the crystal. That structure has a formation energy of −2.515 eV per atom and 11.8 Å³ per atom, and is listed with 36 atoms in its primitive cell. On its own mesh of k-points, that structure's gap is 1.3 eV in r²SCAN+U (a full calculation may find another magnetic order, and a gap that differs by about 1 eV).", "The relaxed crystal is itself among the listed phases, one from the Materials Project, and the Materials Project or the COD lists a sample in its space group.", "Occupations of the d shells' natural orbitals, out of 1 for each spin, with U = 1 eV on V: V1, majority 0.98, 0.33, 0.27, 0.25, 0.22 and minority 0.29, 0.26, 0.19, 0.17, 0.11; V2, majority 0.98, 0.33, 0.27, 0.24, 0.22 and minority 0.28, 0.26, 0.18, 0.16, 0.10.", "The electrons with a U may settle in several states, and this is the lowest that a search found in this cell.", "The band gap is indirect, from a point near k = (0.5, 0.29, 0) to a point near k = (0.17, 0.01, −0.32). Both edges of the gap belong to the majority spin. The least direct gap within one spin lies at a point near k = (0.17, 0.01, −0.32). Here k is in the reciprocal axes of the conventional cell."]}, "run_times": {"relaxation_and_ground_state": ["The learned potential PET-OMat, first guess at the structure, which DFT may not use (72 atoms): 24 s on 4 vCPUs (AMD EPYC).", "r²SCAN+U single point, 9 runs (spin-polarised): from 37 s (72 atoms, 8 k-points, light settings) to 3.0 min (144 atoms, 9 k-points, light settings) on 4 vCPUs, summing to 17 min.", "r²SCAN+U single point, 7 runs (spin-polarised): from 17 s (72 atoms, 18 k-points, light settings) to 3.6 min (72 atoms, 64 k-points) on 16 vCPUs, summing to 8.6 min.", "r²SCAN+U single point, 3 runs (144 atoms, spin-polarised): from 4 s (9 k-points, light settings) to 12 s (32 k-points) on one H100 GPU, summing to 25 s.", "r²SCAN+U search for the lowest filling of the orbitals (72 atoms, 4 k-points, spin-polarised, light settings): 26 s on one H100 GPU.", "r²SCAN+U search for the lowest filling of the orbitals (72 atoms, 4 k-points, spin-polarised, light settings): 3.0 min on 4 vCPUs (Intel Xeon Platinum 8175M).", "r²SCAN+U relaxation (72 atoms, 24 k-points, spin-polarised, 10 steps): 2.3 min on 16 vCPUs (Intel Xeon).", "r²SCAN+U single point, 48 runs: from 12 s (72 atoms, 12 k-points, light settings) to 3.2 min (72 atoms, 64 k-points, spin-polarised) on 16 vCPUs (AMD EPYC), summing to 31 min.", "r²SCAN+U single point with band energies, 2 runs (72 atoms, 64 k-points, spin-polarised): 2.0 min (bands at 58 k-points) and 2.9 min (bands at 30 k-points) on 16 vCPUs.", "r²SCAN+U single point with band energies (72 atoms, 64 k-points, bands at 15 k-points, spin-polarised): 5 s on one H100 GPU.", "Together these used 14 vCPU-hours and 56 s of an H100."]}}